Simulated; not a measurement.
{"formula": "YSc2In9", "space_group": "P4/mmm", "property": "orbital make-up of the electronic states", "method": {"name": "r²SCAN, with Löwdin's projections of the states", "program": "our DFT code", "known_error": "In our tests on 61 crystals, our DFT code and VASP agreed within 0.05 eV on a centre and 1 point on a share nine times in ten, but another choice of orbitals often changes a share by 10 to 60% of itself, and typically moves a centre by 0.1 eV, or by 0.3 for an early metal's d and 0.7 for a metal's p."}, "notes": ["Our DFT code projects the states on free atoms' orbitals, made orthogonal by Löwdin's method, and our own script averages over energy, so counts and shares are approximate.", "A shell's centre is the mean energy of the middle 80% of its filled states, over all its element's atoms, and its marks are the means around their 10% and 90% points. Its count includes its share of the bonds, so a formally empty shell has one too.", "Energies are from the Fermi level, and states are counted down to −17 eV. A shell may have gaps between its marks, so its centre is a mean and needn't be a level. Weight in a distant band can pull a mark far out, and the centre too.", "Densities of states are of both spins, and are converged to about 5%, except beside narrow peaks and in dips. Those at the Fermi level are averaged over about 0.1 eV, so beside a steep edge they take in its tail.", "The rest of the states lies in shells that aren't named, such as most elements' outer s, or in no orbital, as between the atoms. Most metals' empty p shells aren't projected on, so their neighbours' counts and shares take in part of that weight.", "The d shells of Y and Sc are wide enough to take in part of the neighbours' states, so their weight in the filled states and at the Fermi level can be too high.", "These states are calculated without spin–orbit coupling, which would split In 5p."], "values": {"filled_shells": {"Y 4d": {"electrons_per_atom": 2.4, "centre_eV": -2.27, "lower_mark_eV": -6.0, "upper_mark_eV": -0.4}, "Sc 3d": {"electrons_per_atom": 2.0, "centre_eV": -1.73, "lower_mark_eV": -5.1, "upper_mark_eV": -0.3}, "In 5s": {"electrons_per_atom": 1.1, "centre_eV": -5.63, "lower_mark_eV": -8.9, "upper_mark_eV": -1.8}, "In 5p": {"electrons_per_atom": 2.0, "centre_eV": -3.4, "lower_mark_eV": -7.7, "upper_mark_eV": -0.8}}, "states_at_the_fermi_level_per_eV_per_atom": 0.48, "mean_states_per_eV_per_atom_in_ranges_from_the_fermi_level": {"−1.5 to 0 eV": 0.45, "−0.3 to 0 eV": 0.46, "0 to 0.3 eV": 0.4, "0 to 1.5 eV": 0.54}, "shares_at_the_fermi_level_percent": {"In 5p": 40, "Sc 3d": 25, "In 5s": 21, "Y 4d": 9, "the rest": 4}, "states_at_the_fermi_level_per_eV_per_atom_of_its_element": {"Y 4d": 0.53, "Sc 3d": 0.72, "In 5s": 0.14, "In 5p": 0.26}}, "structure": {"cell": {"a": 4.534, "c": 13.617}, "sites": [["Y", "1a", 0, 0, 0], ["Sc", "2g", 0, 0, 0.3368], ["In", "1c", 0.5, 0.5, 0], ["In", "2e", 0, 0.5, 0.5], ["In", "2h", 0.5, 0.5, 0.3356], ["In", "4i", 0, 0.5, 0.1734]], "relaxed_in": "r²SCAN", "starting_structure": "a calculated one from the Alexandria database"}, "ground_state": {"method": "r²SCAN", "program": "our DFT code", "energy_above_hull_meV_per_atom": 2, "magnetic_order": "none"}, "notes_on_the_results": {"notes": ["Within 1.5 eV of the Fermi level the density of states, per eV and atom and averaged over about 0.1 eV, is highest (0.90) at the upper end of that range. Within 1.5 eV of the Fermi level it is lowest (0.32) at +0.30 eV."]}, "run_times": {"this_property": ["Our DFT code, r²SCAN single point with density of states (12 atoms, 192 k-points, 1,125-point k-mesh for the density of states): 22 s on 16 vCPUs (AMD EPYC)."]}}